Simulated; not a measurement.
{"formula": "TiFeNi6", "space_group": "P4/mmm", "property": "relaxed structure and formation energy", "method": {"name": "r²SCAN", "program": "dft", "known_error": "On magnetic metals in our tests, it missed measured formation enthalpies by 0.08 eV per atom and volumes by 2% on average. Its competing phases and elements may have used one too. Put on one zero, their energies agreed within 0.13 meV per atom in nine of ten, but about one magnetic run in fifty ended in another state."}, "notes": ["A learned potential took the relaxation's first steps, and DFT finished it. No distortion of lower symmetry was looked for, except any that an order of spins or orbitals brings, so the crystal may be unstable against one.", "The hull is built from a list of measured and predicted phases of these elements, in the same method. Most of those were relaxed by a learned potential and then loosely by DFT, which in a few left the potential's cell as it was.", "In our tests the cohesive energies of 22 transition metals missed by 0.4 eV per atom on average, and a compound carries its elements' errors in proportion.", "The states at the Fermi level are averaged over about 0.1 eV.", "A label such as Ni1 counts that element's sites, in the structure's order.", "The formation energy is relative to ω-Ti (lower in r²SCAN than its usual form), ferromagnetic bcc Fe and ferromagnetic fcc Ni.", "Our list of phases has no other structure of this formula, so none was compared.", "r²SCAN puts the magnetic metals Cr, Fe and Co too low in energy beside many of their compounds, so one that has been made can seem unstable, most of all where that element is among its competing phases. In our tests, the formation energies of CoSb, Co₂P, Zr₂Co, HfCo₂, FeGe, FeSi and Cr₃Si lay about 0.1 to 0.2 eV per atom above measured ones, but those of Pt's alloys with Cr or Fe (CrPt₃, FePt, FePt₃ and Fe₃Pt) lay about as far below.", "r²SCAN can give a metal moments that are too large, or that the real one lacks, and can choose the wrong order."], "values": {"formation_energy_eV_per_atom": -0.261, "energy_above_hull_meV_per_atom": 36, "cohesive_energy_eV_per_atom": 4.92, "band_gap_eV": 0.0, "states_at_fermi_level_per_eV_per_atom": 0.59, "unenhanced_sommerfeld_coefficient_mJ_per_K2_per_mol_of_atoms": 1.38, "density_g_per_cm3": 8.5, "volume_Å3_per_atom": 11.13, "magnetic_order": "ferromagnetic", "kind_of_order_is_decided_in_this_method": true, "net_moment_μB_per_formula_unit": 5.28, "dimensions_of_bonding": 3, "is_polar": false, "nearest_neighbours_Å": {"Ni–Ni": 2.48, "Fe–Ni": 2.49, "Ti–Ni": 2.51}, "neighbours": {"Ti": "12 Ni (4 at 2.51 and 8 at 2.52 Å) [cuboctahedron]", "Fe": "12 Ni (8 at 2.49 and 4 at 2.51 Å) [cuboctahedron]", "Ni1": "8 Ni at 2.50 Å, 2 Ti at 2.51 Å and 2 Fe at 2.51 Å [cuboctahedron]", "Ni2": "8 Ni (2 at 2.48, 4 at 2.50 and 2 at 2.54 Å), 2 Fe at 2.49 Å and 2 Ti at 2.52 Å [cuboctahedron]"}, "shortest_distances_of_other_pairs_Å": {"Ti–Ti": 3.54, "Fe–Fe": 3.54, "Ti–Fe": 3.55}, "lowest_mixture_of_other_formulas": [{"formula": "FeNi3", "space_group": "Pm-3m", "share_of_atoms": 0.5, "formation_energy_eV_per_atom": -0.13, "structure_is_from": "the Materials Project"}, {"formula": "TiNi3", "space_group": "P6_3/mmc", "share_of_atoms": 0.5, "formation_energy_eV_per_atom": -0.465, "structure_is_from": "the Materials Project"}], "energy_above_that_mixture_meV_per_atom": 36}, "structure": {"cell": {"a": 5.018, "c": 3.536}, "sites": [["Ti", "1a", 0, 0, 0], ["Fe", "1c", 0.5, 0.5, 0], ["Ni", "2f", 0, 0.5, 0], ["Ni", "4k", 0.2528, 0.2528, 0.5]], "relaxed_in": "r²SCAN", "before_relaxation": {"source": "a calculated one from the Alexandria database", "space_group": "P4/mmm", "cell": {"a": 5.067, "c": 3.567}, "sites": [["Ti", "1a", 0, 0, 0], ["Fe", "1c", 0.5, 0.5, 0], ["Ni", "2f", 0, 0.5, 0], ["Ni", "4k", 0.2532, 0.2532, 0.5]]}}, "notes_on_the_results": {"notes": ["The relaxed crystal is itself among the listed phases, one from Alexandria."]}, "run_times": {"relaxation_and_ground_state": ["The learned potential PET-OMat, first guess at the structure, which DFT may not use (8 atoms): 12 s on 4 vCPUs (AMD EPYC).", "r²SCAN single point, 13 runs: from 6 s (8 atoms, 504 k-points, light settings) to 3.0 min (32 atoms, 256 k-points, spin-polarised) on 4 vCPUs, summing to 13 min.", "r²SCAN relaxation (8 atoms, 432 k-points, spin-polarised, 5 steps): 38 s on 4 vCPUs (Intel Xeon Platinum 8259CL).", "r²SCAN relaxation, 2 runs (spin-polarised, 4 steps): 24 s (16 atoms, 216 k-points) and 2.4 min (32 atoms, 256 k-points) on 16 vCPUs (Intel Xeon).", "r²SCAN relaxation (32 atoms, 108 k-points, spin-polarised, 4 steps): 5 s on one H100 GPU.", "r²SCAN single point, 2 runs (spin-polarised, light settings): 24 s (16 atoms, 252 k-points) and 63 s (8 atoms, 504 k-points) on 4 vCPUs.", "r²SCAN single point with band energies (8 atoms, 980 k-points, bands at 249 k-points, spin-polarised): 53 s on 4 vCPUs (Intel Xeon 6975P-C).", "Together these used 1.8 vCPU-hours and 5 s of an H100."]}}